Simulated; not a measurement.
{"series": "on several surfaces: first TiI₄ binds at X–H and loses I as HI; and in this step the grafted group loses I as HI to another X–H", "what_changes": "the surface", "about": "These values are gathered from the members' own records, and the series may have further members that aren't given here. A pair of members is compared in the methods that have both. The methods disagree on it if two put it in opposite orders, each by more than any stated margin, and it's otherwise too close to tell if one is within that margin. Signs are counted likewise. A percentage is null where the mean size is within the margin. Agreement between methods doesn't show that they're right.", "quantities": [{"quantity": "the barrier from the lowest earlier minimum on the surface to the saddle, in eV", "methods_and_checks": [{"for": ["amorphous SiO₂ with 4.1 OH per nm²"], "about": "Plane-wave PAW DFT on slabs in the DFT code, with no zero-point terms. A learned potential proposed the structures, r²SCAN+rVV10 converged them, and any other method is a single point on those. This sort of step missed our check against measurements. Against 4 measured apparent activation energies, of silanes with silica's OH and of water with Al–CH₃, with zero-point terms added, r²SCAN+rVV10 was off by 0.27 eV on average (31% of their mean size), and too low in 2. On the same structures the error was 0.26 eV (30%) in HSE06-D3(BJ), 0.28 eV (33%) in rev-vdW-DF2, 0.48 eV (56%) in RPBE. Of 5 differences over 0.3 eV between those cases, r²SCAN+rVV10 had the right sign in 3, and was off by 0.45 eV (55%) on average. One reference was measured in supercritical CO₂, and one is our slope through two measured rates. No barrier of a metal precursor, or on a nitride, was checked. As a rough test of energies, one molecule's ligand exchanges in r²SCAN+rVV10 released this share of a whole cycle's measured heat, which includes the film's condensation: 72% for Al₂O₃. RPBE has no dispersion term, so can put a state that dispersion binds, as it does a large adsorbed molecule, far too high. The methods' agreement is therefore also counted without it. A value “on a cluster” is a hybrid's on the slab, corrected to the named method on a cluster that is cut from it, and so isn't independent of that hybrid's."}, {"for": ["hydroxylated anatase TiO₂(001), with 4.7 terminal OH per nm²"], "about": "Plane-wave PAW DFT on slabs in the DFT code, with no zero-point terms. A learned potential proposed the structures, r²SCAN+rVV10 converged them, and any other method is a single point on those. This sort of step missed our check against measurements. Against 4 measured apparent activation energies, of silanes with silica's OH and of water with Al–CH₃, with zero-point terms added, r²SCAN+rVV10 was off by 0.27 eV on average (31% of their mean size), and too low in 2. On the same structures the error was 0.26 eV (30%) in HSE06-D3(BJ), 0.28 eV (33%) in rev-vdW-DF2, 0.48 eV (56%) in RPBE. Of 5 differences over 0.3 eV between those cases, r²SCAN+rVV10 had the right sign in 3, and was off by 0.45 eV (55%) on average. One reference was measured in supercritical CO₂, and one is our slope through two measured rates. No barrier of a metal precursor, or on a nitride, was checked. As a rough test of energies, one molecule's ligand exchanges in r²SCAN+rVV10 released this share of a whole cycle's measured heat, which includes the film's condensation: 72% for Al₂O₃. RPBE has no dispersion term, so can put a state that dispersion binds, as it does a large adsorbed molecule, far too high. The methods' agreement is therefore also counted without it."}], "members": [{"member": "amorphous SiO₂ with 4.1 OH per nm²", "note": "Its first exchange was kept to paired silanols, and so may be at another site than that exchange's own record has. It lies at whichever site of one amorphous patch its own search chose, so a difference from another member can be that of their sites.", "r²SCAN+rVV10": 0.48, "CCSD(T) on a cluster": 0.6, "HSE06-D3(BJ)": 0.52, "rev-vdW-DF2": 0.45, "RPBE": 0.36, "ωB97M-V": 0.61}, {"member": "hydroxylated anatase TiO₂(001), with 4.7 terminal OH per nm²", "r²SCAN+rVV10": 0.41, "HSE06-D3(BJ)": 0.4, "rev-vdW-DF2": 0.34, "RPBE": 0.24}], "agreement": {"margin": 0.03, "all methods but CCSD(T) on a cluster and RPBE": {"on_each_member's_sign": {"agree": 2, "disagree": 0}, "on_each_pair's_order": {"agree": 1, "disagree": 0}}, "all methods": {"on_each_member's_sign": {"agree": 2, "disagree": 0}, "on_each_pair's_order": {"agree": 1, "disagree": 0}}, "HSE06-D3(BJ) against r²SCAN+rVV10": {"on_each_member's_sign": {"agree": 2, "disagree": 0}, "on_each_pair's_order": {"agree": 1, "disagree": 0}, "mean_difference": 0.015, "mean_absolute_difference_as_percent_of_the_mean_size": 5.6, "mean_absolute_difference_in_changes_between_members_as_percent_of_their_mean_size": 71.4}, "rev-vdW-DF2 against r²SCAN+rVV10": {"on_each_member's_sign": {"agree": 2, "disagree": 0}, "on_each_pair's_order": {"agree": 1, "disagree": 0}, "mean_difference": -0.05, "mean_absolute_difference_as_percent_of_the_mean_size": 11.2, "mean_absolute_difference_in_changes_between_members_as_percent_of_their_mean_size": 57.1}, "RPBE against r²SCAN+rVV10": {"on_each_member's_sign": {"agree": 2, "disagree": 0}, "on_each_pair's_order": {"agree": 1, "disagree": 0}, "mean_difference": -0.145, "mean_absolute_difference_as_percent_of_the_mean_size": 32.6, "mean_absolute_difference_in_changes_between_members_as_percent_of_their_mean_size": 71.4}}}, {"quantity": "the largest rise on the whole way from the reactants to the products, any desorption included, in eV", "methods_and_checks": [{"for": ["amorphous SiO₂ with 4.1 OH per nm²"], "about": "Plane-wave PAW DFT on slabs in the DFT code, with no zero-point terms. A learned potential proposed the structures, r²SCAN+rVV10 converged them, and any other method is a single point on those. This sort of step missed our check against measurements. Against 4 measured apparent activation energies, of silanes with silica's OH and of water with Al–CH₃, with zero-point terms added, r²SCAN+rVV10 was off by 0.27 eV on average (31% of their mean size), and too low in 2. On the same structures the error was 0.26 eV (30%) in HSE06-D3(BJ), 0.28 eV (33%) in rev-vdW-DF2, 0.48 eV (56%) in RPBE. Of 5 differences over 0.3 eV between those cases, r²SCAN+rVV10 had the right sign in 3, and was off by 0.45 eV (55%) on average. One reference was measured in supercritical CO₂, and one is our slope through two measured rates. No barrier of a metal precursor, or on a nitride, was checked. As a rough test of energies, one molecule's ligand exchanges in r²SCAN+rVV10 released this share of a whole cycle's measured heat, which includes the film's condensation: 72% for Al₂O₃. RPBE has no dispersion term, so can put a state that dispersion binds, as it does a large adsorbed molecule, far too high. The methods' agreement is therefore also counted without it. A value “on a cluster” is a hybrid's on the slab, corrected to the named method on a cluster that is cut from it, and so isn't independent of that hybrid's."}, {"for": ["hydroxylated anatase TiO₂(001), with 4.7 terminal OH per nm²"], "about": "Plane-wave PAW DFT on slabs in the DFT code, with no zero-point terms. A learned potential proposed the structures, r²SCAN+rVV10 converged them, and any other method is a single point on those. This sort of step missed our check against measurements. Against 4 measured apparent activation energies, of silanes with silica's OH and of water with Al–CH₃, with zero-point terms added, r²SCAN+rVV10 was off by 0.27 eV on average (31% of their mean size), and too low in 2. On the same structures the error was 0.26 eV (30%) in HSE06-D3(BJ), 0.28 eV (33%) in rev-vdW-DF2, 0.48 eV (56%) in RPBE. Of 5 differences over 0.3 eV between those cases, r²SCAN+rVV10 had the right sign in 3, and was off by 0.45 eV (55%) on average. One reference was measured in supercritical CO₂, and one is our slope through two measured rates. No barrier of a metal precursor, or on a nitride, was checked. As a rough test of energies, one molecule's ligand exchanges in r²SCAN+rVV10 released this share of a whole cycle's measured heat, which includes the film's condensation: 72% for Al₂O₃. RPBE has no dispersion term, so can put a state that dispersion binds, as it does a large adsorbed molecule, far too high. The methods' agreement is therefore also counted without it."}], "members": [{"member": "amorphous SiO₂ with 4.1 OH per nm²", "note": "Its first exchange was kept to paired silanols, and so may be at another site than that exchange's own record has. It lies at whichever site of one amorphous patch its own search chose, so a difference from another member can be that of their sites.", "r²SCAN+rVV10": 0.48, "CCSD(T) on a cluster": 0.6, "HSE06-D3(BJ)": 0.52, "rev-vdW-DF2": 0.45, "RPBE": 0.36, "ωB97M-V": 0.61}, {"member": "hydroxylated anatase TiO₂(001), with 4.7 terminal OH per nm²", "r²SCAN+rVV10": 0.43, "HSE06-D3(BJ)": 0.49, "rev-vdW-DF2": 0.34, "RPBE": 0.24}], "agreement": {"margin": 0.03, "all methods but CCSD(T) on a cluster and RPBE": {"on_each_member's_sign": {"agree": 2, "disagree": 0}, "on_each_pair's_order": {"agree": 0, "disagree": 0, "too_close_to_tell": 1}}, "all methods": {"on_each_member's_sign": {"agree": 2, "disagree": 0}, "on_each_pair's_order": {"agree": 0, "disagree": 0, "too_close_to_tell": 1}}, "HSE06-D3(BJ) against r²SCAN+rVV10": {"on_each_member's_sign": {"agree": 2, "disagree": 0}, "on_each_pair's_order": {"agree": 0, "disagree": 0, "too_close_to_tell": 1}, "mean_difference": 0.05, "mean_absolute_difference_as_percent_of_the_mean_size": 11.0, "mean_absolute_difference_in_changes_between_members_as_percent_of_their_mean_size": 40.0}, "rev-vdW-DF2 against r²SCAN+rVV10": {"on_each_member's_sign": {"agree": 2, "disagree": 0}, "on_each_pair's_order": {"agree": 1, "disagree": 0}, "mean_difference": -0.06, "mean_absolute_difference_as_percent_of_the_mean_size": 13.2, "mean_absolute_difference_in_changes_between_members_as_percent_of_their_mean_size": 120.0}, "RPBE against r²SCAN+rVV10": {"on_each_member's_sign": {"agree": 2, "disagree": 0}, "on_each_pair's_order": {"agree": 1, "disagree": 0}, "mean_difference": -0.155, "mean_absolute_difference_as_percent_of_the_mean_size": 34.1, "mean_absolute_difference_in_changes_between_members_as_percent_of_their_mean_size": 140.0}}}, {"quantity": "the reaction energy, in eV", "methods_and_checks": [{"for": ["amorphous SiO₂ with 4.1 OH per nm²"], "about": "Plane-wave PAW DFT on slabs in the DFT code, with no zero-point terms. A learned potential proposed the structures, r²SCAN+rVV10 converged them, and any other method is a single point on those. This sort of step missed our check against measurements. Against 4 measured apparent activation energies, of silanes with silica's OH and of water with Al–CH₃, with zero-point terms added, r²SCAN+rVV10 was off by 0.27 eV on average (31% of their mean size), and too low in 2. On the same structures the error was 0.26 eV (30%) in HSE06-D3(BJ), 0.28 eV (33%) in rev-vdW-DF2, 0.48 eV (56%) in RPBE. Of 5 differences over 0.3 eV between those cases, r²SCAN+rVV10 had the right sign in 3, and was off by 0.45 eV (55%) on average. One reference was measured in supercritical CO₂, and one is our slope through two measured rates. No barrier of a metal precursor, or on a nitride, was checked. As a rough test of energies, one molecule's ligand exchanges in r²SCAN+rVV10 released this share of a whole cycle's measured heat, which includes the film's condensation: 72% for Al₂O₃. RPBE has no dispersion term, so can put a state that dispersion binds, as it does a large adsorbed molecule, far too high. The methods' agreement is therefore also counted without it. A value “on a cluster” is a hybrid's on the slab, corrected to the named method on a cluster that is cut from it, and so isn't independent of that hybrid's."}, {"for": ["hydroxylated anatase TiO₂(001), with 4.7 terminal OH per nm²"], "about": "Plane-wave PAW DFT on slabs in the DFT code, with no zero-point terms. A learned potential proposed the structures, r²SCAN+rVV10 converged them, and any other method is a single point on those. This sort of step missed our check against measurements. Against 4 measured apparent activation energies, of silanes with silica's OH and of water with Al–CH₃, with zero-point terms added, r²SCAN+rVV10 was off by 0.27 eV on average (31% of their mean size), and too low in 2. On the same structures the error was 0.26 eV (30%) in HSE06-D3(BJ), 0.28 eV (33%) in rev-vdW-DF2, 0.48 eV (56%) in RPBE. Of 5 differences over 0.3 eV between those cases, r²SCAN+rVV10 had the right sign in 3, and was off by 0.45 eV (55%) on average. One reference was measured in supercritical CO₂, and one is our slope through two measured rates. No barrier of a metal precursor, or on a nitride, was checked. As a rough test of energies, one molecule's ligand exchanges in r²SCAN+rVV10 released this share of a whole cycle's measured heat, which includes the film's condensation: 72% for Al₂O₃. RPBE has no dispersion term, so can put a state that dispersion binds, as it does a large adsorbed molecule, far too high. The methods' agreement is therefore also counted without it."}], "members": [{"member": "amorphous SiO₂ with 4.1 OH per nm²", "note": "Its first exchange was kept to paired silanols, and so may be at another site than that exchange's own record has. It lies at whichever site of one amorphous patch its own search chose, so a difference from another member can be that of their sites.", "r²SCAN+rVV10": 0.44, "CCSD(T) on a cluster": 0.39, "HSE06-D3(BJ)": 0.53, "rev-vdW-DF2": 0.31, "RPBE": -0.25, "ωB97M-V": 0.36}, {"member": "hydroxylated anatase TiO₂(001), with 4.7 terminal OH per nm²", "r²SCAN+rVV10": 0.43, "HSE06-D3(BJ)": 0.49, "rev-vdW-DF2": 0.3, "RPBE": -0.28}], "agreement": {"margin": 0.03, "all methods but CCSD(T) on a cluster and RPBE": {"on_each_member's_sign": {"agree": 2, "disagree": 0}, "on_each_pair's_order": {"agree": 0, "disagree": 0, "too_close_to_tell": 1}}, "all methods": {"on_each_member's_sign": {"agree": 0, "disagree": 2}, "on_each_pair's_order": {"agree": 0, "disagree": 0, "too_close_to_tell": 1}}, "HSE06-D3(BJ) against r²SCAN+rVV10": {"on_each_member's_sign": {"agree": 2, "disagree": 0}, "on_each_pair's_order": {"agree": 0, "disagree": 0, "too_close_to_tell": 1}, "mean_difference": 0.075, "mean_absolute_difference_as_percent_of_the_mean_size": 17.2, "mean_absolute_difference_in_changes_between_members_as_percent_of_their_mean_size": null}, "rev-vdW-DF2 against r²SCAN+rVV10": {"on_each_member's_sign": {"agree": 2, "disagree": 0}, "on_each_pair's_order": {"agree": 0, "disagree": 0, "too_close_to_tell": 1}, "mean_difference": -0.13, "mean_absolute_difference_as_percent_of_the_mean_size": 29.9, "mean_absolute_difference_in_changes_between_members_as_percent_of_their_mean_size": null}, "RPBE against r²SCAN+rVV10": {"on_each_member's_sign": {"agree": 0, "disagree": 2}, "on_each_pair's_order": {"agree": 0, "disagree": 0, "too_close_to_tell": 1}, "mean_difference": -0.7, "mean_absolute_difference_as_percent_of_the_mean_size": 160.9, "mean_absolute_difference_in_changes_between_members_as_percent_of_their_mean_size": null}}}]}